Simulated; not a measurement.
{"formula": "Bi4MnSe7", "space_group": "C2/m", "property": "refractive index and optical absorption", "method": {"name": "r²SCAN+rVV10 by independent particles, moved to HSE06's gap, without excitons, local fields, phonons or spin–orbit coupling", "program": "dft", "known_error": "In our test on PbTe, whose gap spin–orbit coupling nearly closes, this method falsely made it a solar cell of 28% efficiency."}, "notes": ["Spin–orbit coupling, which is left out, may change the gap and this spectrum.", "The onsets share the error of HSE06's gap. In our tests on 44 magnetic insulators of 3d metals, HSE06 missed the measured gap, mostly an edge of absorption, by 0.7 eV on average, and was usually too wide.", "The remaining notes are on the crystal's structure and ground state.", "A non-collinear magnetic order, of which none was calculated, may be lower.", "The ground state's band edges weren't searched for again with spin–orbit coupling, so its gap with that may be too wide. The ground state's two gaps alone don't show whether spin–orbit coupling has inverted the bands.", "Without spin–orbit coupling, the gap in r²SCAN+rVV10 of a compound of Pb, Bi or Po can be far wider than the real one, as it is in PbTe and Bi₂Te₃.", "With spin–orbit coupling a gap in r²SCAN+rVV10 is usually too narrow, unless the bands are inverted, so it needn't be nearer the real one than the gap without.", "r²SCAN+rVV10 can choose the wrong magnetic order, or give one to a crystal that really has none."], "caution": "Some of these results are doubtful; see the notes after them.", "values": {"refractive_index_at_long_wavelengths": 3.9, "electronic_permittivity": 15.2, "refractive_index_at_589_nm": 5.45, "refractive_index_at_589_nm_by_polarisation": {"nearly perpendicular to the ab plane": 4.61, "at 5° from a": 5.58, "along b": 6.05}, "birefringence_at_long_wavelengths": 0.457, "birefringence_at_589_nm": 1.442, "abbe_number": null, "onset_of_direct_absorption_at_1_per_μm_eV": 1.53, "onset_above_band_gap_eV": 0.27, "onset_of_direct_absorption_at_10_per_μm_eV": 1.86, "direct_absorption_at_589_nm_per_μm": 26, "efficiency_of_an_ideal_solar_cell_0.5_μm_thick_by_direct_absorption_percent": 26.3}, "structure": {"cell": {"a": 13.381, "b": 4.106, "c": 12.397, "beta": 104.91}, "sites": [["Bi", "4i", 0.1221, 0, 0.4275], ["Bi", "4i", 0.3204, 0, 0.1604], ["Mn", "2a", 0, 0, 0], ["Se", "2d", 0, 0.5, 0.5], ["Se", "4i", 0.028, 0, 0.8014], ["Se", "4i", 0.258, 0, 0.6464], ["Se", "4i", 0.3519, 0, 0.9497]], "relaxed_in": "r²SCAN+rVV10", "starting_structure": "a calculated one, made by putting other elements into a structure from the Materials Project or the Crystallography Open Database and relaxing it with the learned potential PET-OMat"}, "ground_state": {"method": "r²SCAN+rVV10", "program": "dft", "energy_above_hull_meV_per_atom": 11, "magnetic_order": "antiferromagnetic"}, "notes_on_the_results": {"notes": ["Spin–orbit coupling takes much of r²SCAN+rVV10's gap, so this spectrum, which lacks it, may be far from the real one.", "Every transition is moved up by 0.22 eV, which makes the least direct gap 1.35 eV, as in HSE06. The band gap in HSE06 is 1.27 eV, and without phonons nothing is absorbed between the two.", "The transition across r²SCAN+rVV10's least direct gap is weak: its Kane energy 2|p|²/m is 0.72 eV, as a mean over polarisations. The first transition at that point whose mean Kane energy is 1 eV or more lies 0.63 eV higher.", "Some polarisation reaches 1 per μm at 1.39 eV, and at 1.59 eV all of them do, a spread of 0.20 eV. The first polarisation lies at 36° from a and the last along b, 90° apart.", "Up to 8 eV, the mean ε₂, smoothed, has a peak of 28 at 2.8 eV.", "Light of 589 nm lies above the direct gap, so the index there is the real part of a complex one, which we haven't tested and which can change fast with the wavelength. The mean index doesn't rise from 656 nm to 486, where it is 5.33 and 5.30, so it has no Abbe number.", "Sunlight (AM1.5G) offers 36.9 mA/cm² above the band gap of 1.27 eV, of which a film 500 nm thick on a mirror, with no reflection at its front, absorbs 29.6 by direct transitions. With only the radiative loss of a perfect absorber with that gap, a film's efficiency would be 26.3%.", "In a magnet one shift for all transitions is crude, and those within an ion's own shell, which colour many such crystals, are missing. With Bi, spin–orbit coupling could lower the edge by anything from almost nothing to about 1.2 eV, depending on which states form it. If p, d or f levels of Bi form a band edge, spin–orbit coupling mixes them, which can brighten a weak or forbidden transition, though not one that parity forbids, and can shrink the spread between polarisations."]}, "run_times": {"this_property": ["HSE06 single point with band energies (24 atoms, 15 k-points, bands at 12 k-points, spin-polarised): 1.9 min on 32 vCPUs (AMD EPYC).", "PBEsol+U single point (24 atoms, 4 k-points, spin-polarised): 13 s on 4 vCPUs (AMD EPYC).", "HSE06 single point (24 atoms, 15 k-points, spin-polarised): 5.5 min on 32 vCPUs (AMD EPYC).", "r²SCAN+rVV10 single point with independent-particle optics, 2 runs (24 atoms, 60 k-points, spin-polarised): 87 s (1 k-point for the optics, 47 empty bands) and 73 min (127 empty bands) on 16 vCPUs (AMD EPYC).", "Together these used 24 vCPU-hours."]}}